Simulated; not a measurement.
{"formula": "Sr3IrIn3Ge2", "space_group": "P-62m", "property": "electric field gradients and quadrupole couplings", "method": {"name": "r²SCAN", "program": "dft", "known_error": "These runs use's own PAW data, which differ from the ground state's."}, "notes": ["The gradients are for atoms at rest. Vzz is the tensor's principal value of largest size. A coupling is the size of eQVzz/h, for the isotope's tabulated quadrupole moment Q (Stone, IAEA, INDC(NDS)-0833, 2021).", "Spin–orbit coupling is left out, which can move the gradients at and beside Ir and In. In our tests it moved some heavy elements' by next to nothing, and Bi's in Bi₂Se₃ by over half."], "caution": "Some of these results are doubtful; see the notes after them.", "values": {"sites": {"Sr": {"Vzz_1e21_V_per_m2": -1.72, "asymmetry": 0.94, "isotope": "87Sr", "quadrupole_coupling_size_MHz": 12.7, "highest_NQR_line_MHz": 1.96}, "Ir": {"Vzz_1e21_V_per_m2": -10.5, "asymmetry": 0.0, "Vzz_axis": "along c", "isotope": "191Ir", "quadrupole_coupling_size_MHz": 208, "highest_NQR_line_MHz": 104}, "In": {"Vzz_1e21_V_per_m2": -10.0, "asymmetry": 0.37, "isotope": "115In", "quadrupole_coupling_size_MHz": 187, "highest_NQR_line_MHz": 30.8}, "Ge": {"Vzz_1e21_V_per_m2": -17.7, "asymmetry": 0.0, "isotope": "73Ge", "quadrupole_coupling_size_MHz": 84.0, "highest_NQR_line_MHz": 14.0}}}, "structure": {"cell": {"a": 7.509, "c": 4.622}, "sites": [["Sr", "3f", 0.4141, 0, 0], ["Ir", "1a", 0, 0, 0], ["In", "3g", 0.7649, 0, 0.5], ["Ge", "2d", "1/3", "2/3", 0.5]], "relaxed_in": "r²SCAN", "starting_structure": "a calculated one from the Alexandria database"}, "ground_state": {"method": "r²SCAN", "program": "dft", "energy_above_hull_meV_per_atom": 94, "magnetic_order": "none"}, "notes_on_the_results": {"notes": ["By Löwdin's projections in the DFT code, Ir's d orbitals hold 8.20 electrons, and dxy + dx²−y² − (dxz + dyz)/2 − dz² is +0.12, with z along the axis of Vzz. These counts move charge from anions to cations, so they compare only between sites with like neighbours, and to about 0.03 electron. A positive imbalance makes Vzz more positive, but uneven p orbitals, which aren't counted, often outweigh it.", "The gradient at Ir is less sure than the known error says.", "At Sr, In and Ge, a coarser mesh of k-points may change the gradient by up to a quarter, or by 0.04 × 10²¹ V/m² where it is small.", "Where the asymmetry is near 1, Vzz's sign and axis say little."]}, "run_times": {"this_property": ["r²SCAN single point with electric field gradients (9 atoms, 2,178 k-points): 54 s on 4 vCPUs (Intel Xeon).", "r²SCAN single point with electric field gradients on a coarser k-mesh as a check (9 atoms, 1,134 k-points): 61 s on 4 vCPUs (Intel Xeon).", "r²SCAN single point (9 atoms, 539 k-points): 59 s on 4 vCPUs (Intel Xeon).", "Together these used 12 vCPU-minutes."]}}